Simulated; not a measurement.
{"formula": "AgBiCu2F8", "space_group": "I422", "property": "surface energy and band edges", "of": {"face": "(1 0 1)", "terminations": ["half a plane of F, with Ag at 0.30 Å beneath it as cut", "half a plane of F, with F at 0.75 Å and Cu at 0.93 Å beneath it as cut"]}, "method": {"name": "r²SCAN on a slab", "program": "dft"}, "notes": ["The cut leaves half of one plane on each side, and a face that ends in a whole plane can have very different values.", "The cut breaks 10.6 Ag–F (2.51 Å), 4.6 Cu–F (1.89 Å) and 1.5 Bi–F (2.36 Å) bonds per nm², for the two new faces together.", "The slab's two sides differ, so its energy and stress are their means, and any pair of numbers is in the order of the terminations.", "The slab is bare and stoichiometric. A learned potential (PET-OMat) chose its cut and starting positions, from which r²SCAN relaxed it, with its middle held.", "The values leave out spin–orbit coupling.", "The remaining notes are on the crystal's structure and ground state.", "With spin–orbit coupling a gap in r²SCAN is usually too narrow, so it needn't be nearer the real one than the gap without.", "r²SCAN can choose the wrong magnetic order, or give one to a crystal that really has none."], "caution": "Some of these results are doubtful; see the notes after them.", "values": {"mean_surface_energy_J_per_m2": null, "ionisation_energy_eV": null, "electron_affinity_eV": null}, "structure": {"cell": {"a": 5.546, "c": 10.474}, "sites": [["Ag", "2a", 0, 0, 0], ["Bi", "2b", 0, 0, 0.5], ["Cu", "4d", 0, 0.5, 0.25], ["F", "16k", 0.1623, 0.3146, 0.625]], "relaxed_in": "r²SCAN", "starting_structure": "a calculated one, made by putting other elements into a structure from the Materials Project or the Crystallography Open Database and relaxing it with the learned potential PET-OMat", "slab": {"atoms": 72, "thickness_A": 14.7, "surface_cell": {"a": 5.55, "b": 11.85, "gamma": 90.0}}}, "ground_state": {"method": "r²SCAN", "program": "dft", "energy_above_hull_meV_per_atom": 1, "magnetic_order": "antiferromagnetic"}, "notes_on_the_results": {"notes": ["More than 3.5 Å below the face, neighbouring atoms move 0.5 Å against each other as the slab relaxes, so it may no longer be a piece of this crystal. So its figures are unreliable, and none is given as a value.", "The remaining notes are on the crystal's structure and ground state.", "Without a U, the gap in r²SCAN of a compound with moments on an open d shell can be several times too narrow."], "on_the_method": {"known_error": "None applies, since it gives no value."}}, "run_times": {"this_property": ["The learned potential PET-OMat, first guess at the structure, which DFT may not use (24 atoms): 17 s on 4 vCPUs (AMD EPYC).", "The learned potential PET-OMat, screening and relaxations of candidate slabs, 4 runs: from 2.1 min (at most 96 atoms, 1 face) to 8.8 min (at most 187 atoms, 4 faces) on 16 vCPUs (AMD EPYC), summing to 22 min.", "r²SCAN relaxation in a fixed cell, 5 runs (spin-polarised, cell with vacuum): from 20 s (24 atoms, 9 k-points, 4 steps) to 5.7 min (144 atoms, 6 k-points, 7 steps) on 16 vCPUs (AMD EPYC), summing to 12 min.", "r²SCAN single point, 9 runs (spin-polarised): from 24 s (24 atoms, 126 k-points) to 3.9 min (120 atoms, 8 k-points, cell with vacuum) on 16 vCPUs (AMD EPYC), summing to 17 min.", "r²SCAN single point, 5 runs (24 atoms, spin-polarised): from 33 s (9 k-points, cell with vacuum) to 90 s (48 k-points) on 4 vCPUs (AMD EPYC), summing to 4.7 min.", "r²SCAN single point, 2 runs (120 atoms, 50 k-points, spin-polarised, cell with vacuum): 9.3 to 20 min each on 32 vCPUs.", "r²SCAN single point with band energies, 2 runs (spin-polarised, cell with vacuum): 81 s (48 atoms, 16 k-points, bands at 28 k-points) and 8.6 min (144 atoms, 6 k-points, bands at 14 k-points) on 16 vCPUs (AMD EPYC).", "r²SCAN single point with band energies (24 atoms, 32 k-points, bands at 1 k-point, spin-polarised): 30 s on 4 vCPUs (AMD EPYC).", "HSE06 single point with band energies (24 atoms, 32 k-points, bands at 3 k-points, spin-polarised): 2.4 min on 16 vCPUs (AMD EPYC).", "HSE06 single point, 2 runs (spin-polarised, cell with vacuum): 1.8 min (24 atoms, 9 k-points) and 4.8 min (96 atoms, 2 k-points) on 16 vCPUs (AMD EPYC).", "Together these used 35 vCPU-hours.", "These runs were for 4 cuts of its faces together."]}}